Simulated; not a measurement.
{"material": "HfSe₂ on MoSe₂", "family": "stacked monolayers of transition-metal dichalcogenides", "design": {"first": "MoSe2", "second": "HfSe2"}, "what": "The band offsets of one monolayer on another. The barrier for an electron is the second sheet's conduction edge less the first's, and for a hole the first's valence edge less the second's. Where a sheet's two faces are of different elements, the one named last faces the other sheet. A polar sheet's free structure may be given either way up. No sheet's stability was tested. Structures are Cartesian, in Å.", "method": "Each free sheet is relaxed in r²SCAN+rVV10 within its structure type, after a rough relaxation in PBEsol. Its band edges against the vacuum are HSE06's, with r²SCAN's shift by spin–orbit coupling. A slightly strained common cell, relaxed in r²SCAN+rVV10, adds the dipole that joining makes. It stands for a twisted or incommensurate stack, on which the spacing and binding depend. The sheets' mixing of states and screening of each other are left out, as are excitons, and an alloy is one ordered cell. All is in VASP, without spin polarisation.", "check_against_measurements": {"summary": "Five measured barriers for electrons, all between dichalcogenides of Mo, W or Pt, were missed by 0.07 eV on average, and the difference between two that share a sheet by 0.13 eV, against 0.29 for predicting no change. Three are differences of excitons' energies that neglect their binding, so are probably too small (Baranowski 2017, Catanzaro 2023, Zhao 2024), one is converted from a valence offset (Li 2021, with Goryca 2019's gaps), and the only one from tunnelling spectra was missed by 0.26 eV (Zhang 2025). No polar sheet, no sheet of Zr, Hf or Pd, and no gap or binding energy was checked.", "properties": {"barrier for electrons": {"bar": "missed, with only five measured junctions and four independent changes, where it asks for six of each (their error in a change was 0.13 eV, against 0.29 for predicting none)", "least_change_taken_as_resolved": "0.3 eV"}}, "failed": {"barrier for holes": "an error in a change of 1.12 eV, against a bar of 0.35 and 1.07 for predicting no change, mostly through three doubtful measurements among nine"}}, "caution": "Some of these results are doubtful; see the notes after them.", "first": {"name": "MoSe2", "formula": "MoSe2", "structure_type": "trigonal prisms, like MoS₂", "edges_against_the_facing_vacuum_eV": {"r2SCAN": {"valence": -5.551, "conduction": -3.987}, "HSE06": {"valence": -5.744, "conduction": -3.84}, "HSE06_with_spin_orbit_shift": {"valence": -5.643, "conduction": -3.849}}, "edges_in_this_cell's_zone": ["K", "K"], "gap_eV": 1.795, "least_direct_gap_eV": 1.795, "vacuum_rise_from_far_to_facing_side_eV": 0.0, "before_relaxing": {"symbols": ["Se", "Mo", "Se"], "cell": [[3.3536, 0.0, 0.0], [-1.6768, 2.904303, 0.0], [0.0, 0.0, 17.349461]], "positions": [[-0.0, 1.936202, 7.0], [0.0, 0.0, 8.674731], [-0.0, 1.936202, 10.349461]]}, "relaxed": {"symbols": ["Se", "Mo", "Se"], "cell": [[3.307754, 0.0, 0.0], [-1.653877, 2.864599, 0.0], [0.0, 0.0, 17.318361]], "positions": [[-0.0, 1.909733, 7.0], [-0.0, 0.0, 8.65918], [-0.0, 1.909733, 10.318361]]}}, "second": {"name": "HfSe2", "formula": "HfSe2", "structure_type": "octahedra, like CdI₂", "edges_against_the_facing_vacuum_eV": {"r2SCAN": {"valence": -5.887, "conduction": -4.928}, "HSE06": {"valence": -6.115, "conduction": -4.794}, "HSE06_with_spin_orbit_shift": {"valence": -5.924, "conduction": -4.792}}, "edges_in_this_cell's_zone": ["Γ", "M"], "gap_eV": 1.132, "least_direct_gap_eV": 2.052, "vacuum_rise_from_far_to_facing_side_eV": -0.0, "before_relaxing": {"symbols": ["Se", "Hf", "Se"], "cell": [[3.861, 0.0, 0.0], [-1.9305, 3.343724, 0.0], [0.0, 0.0, 17.046895]], "positions": [[-0.0, 2.229149, 7.0], [0.0, 0.0, 8.523448], [1.9305, 1.114575, 10.046895]]}, "relaxed": {"symbols": ["Se", "Hf", "Se"], "cell": [[3.752469, 0.0, 0.0], [-1.876235, 3.249734, 0.0], [0.0, 0.0, 17.114778]], "positions": [[-0.0, 2.166489, 7.0], [-0.0, 0.0, 8.557389], [1.876235, 1.083245, 10.114778]]}}, "alignment": "type II, with electrons in HfSe₂ and holes in MoSe₂, 0.89 eV apart", "barriers_from_first_into_second_eV": {"electron": -0.906, "hole": 0.244}, "stack": {"principal_strains": [[-0.0087, -0.0087], [0.009, 0.009]], "spacing_A": 3.529, "rigid_binding_meV_per_A2": 15.45, "rise_of_second_sheet_by_the_dipole_eV": 0.037, "before_relaxing": {"symbols": ["Se", "Mo", "Se", "Se", "Mo", "Se", "Se", "Mo", "Se", "Se", "Mo", "Se", "Se", "Hf", "Se", "Se", "Hf", "Se", "Se", "Hf", "Se"], "cell": [[6.557744, 0.0, 0.0], [-3.278872, 5.679174, 0.0], [0.0, 0.0, 23.709139]], "positions": [[0.0, 1.893058, 7.0], [0.0, 0.0, 8.65918], [0.0, 1.893058, 10.318361], [-1.639436, 4.732645, 7.0], [-1.639436, 2.839587, 8.65918], [-1.639436, 4.732645, 10.318361], [3.278872, 1.893058, 7.0], [3.278872, 0.0, 8.65918], [3.278872, 1.893058, 10.318361], [1.639436, 4.732645, 7.0], [1.639436, 2.839587, 8.65918], [1.639436, 4.732645, 10.318361], [2.495915, 0.17, 16.709139], [3.588872, 2.063058, 15.15175], [1.402957, 2.063058, 13.594361], [-0.782957, 2.063058, 16.709139], [0.31, 3.956116, 15.15175], [-1.875915, 3.956116, 13.594361], [2.495915, 3.956116, 16.709139], [0.31, 0.17, 15.15175], [4.681829, 0.17, 13.594361]]}, "relaxed": {"symbols": ["Se", "Mo", "Se", "Se", "Mo", "Se", "Se", "Mo", "Se", "Se", "Mo", "Se", "Se", "Hf", "Se", "Se", "Hf", "Se", "Se", "Hf", "Se"], "cell": [[6.557744, 0.0, 0.0], [-3.278872, 5.679174, 0.0], [0.0, 0.0, 23.960693]], "positions": [[-0.000285, 1.893009, 7.000359], [-0.000572, 0.000218, 8.669925], [-0.00261, 1.893368, 10.342499], [-1.639439, 4.732871, 7.0], [-1.639956, 2.840158, 8.670211], [-1.638229, 4.735699, 10.335909], [3.278887, 1.893054, 7.000407], [3.279969, 0.000518, 8.669862], [3.279462, 1.893451, 10.344526], [1.639458, 4.732404, 7.000183], [1.639195, 2.838243, 8.670454], [1.640101, 4.728808, 10.339702], [2.495904, 0.170111, 16.960211], [3.58911, 2.063272, 15.415512], [1.404148, 2.063692, 13.867025], [-0.782174, 2.062962, 16.960693], [0.309725, 3.955724, 15.414302], [-1.876339, 3.953053, 13.871683], [2.495547, 3.95635, 16.960359], [0.309718, 0.169998, 15.413591], [4.681614, 0.172545, 13.86883]]}}, "notes_on_the_results": {"warnings": ["One barrier is too near zero for this method to settle the type of alignment."]}, "run_times": ["r²SCAN+rVV10 relaxation of a free sheet in VASP, on 10×10 k-points (3 atoms): 293 s on 16 vCPUs (Intel Xeon).", "r²SCAN and HSE06 bands of a free sheet in VASP, on 18×18 k-points (3 atoms): 258 s on 16 vCPUs (Intel Xeon).", "r²SCAN bands of a free sheet with spin–orbit coupling in VASP, on 36×36 k-points (3 atoms): 449 s on 16 vCPUs (Intel Xeon).", "r²SCAN+rVV10 relaxation of a free sheet in VASP, on 9×9 k-points (3 atoms): 416 s on 16 vCPUs (AMD EPYC).", "r²SCAN and HSE06 bands of a free sheet in VASP, on 12×12 k-points (3 atoms): 106 s on 16 vCPUs (Intel Xeon).", "r²SCAN bands of a free sheet with spin–orbit coupling in VASP, on 24×24 k-points (3 atoms): 241 s on 16 vCPUs (AMD EPYC).", "r²SCAN+rVV10 search for the stack's spacing in VASP, on 4×4 k-points (21 atoms): 477 s on 16 vCPUs (AMD EPYC).", "r²SCAN+rVV10 relaxation of the stack in VASP, on 4×4 k-points (21 atoms): 514 s on 16 vCPUs (Intel Xeon).", "r²SCAN+rVV10 energy and dipole of the stack in VASP, on 4×4 k-points (21 atoms): 242 s on 16 vCPUs (AMD EPYC).", "r²SCAN+rVV10 energy and dipole of the stack's lower sheet in VASP, on 4×4 k-points (12 atoms): 185 s on 16 vCPUs (AMD EPYC).", "r²SCAN+rVV10 energy and dipole of the stack's upper sheet in VASP, on 4×4 k-points (9 atoms): 188 s on 16 vCPUs (Intel Xeon)."]}